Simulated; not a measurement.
{"formula": "Np2S3", "space_group": "Pnma", "property": "orbital make-up of the electronic states", "method": {"name": "r²SCAN, with Löwdin's projections of the states", "program": "our DFT code", "known_error": "In our tests on 61 crystals, our DFT code and VASP agreed within 0.05 eV on a centre and 1 point on a share nine times in ten, but another choice of orbitals often changes a share by 10 to 60% of itself, and typically moves a centre by 0.1 eV, or by 0.3 for an early metal's d and 0.7 for a metal's p."}, "notes": ["Our DFT code projects the states on free atoms' orbitals, made orthogonal by Löwdin's method, and our own script averages over energy, so counts and shares are approximate.", "A shell's centre is the mean energy of the middle 80% of its filled states, over all its element's atoms, and its marks are the means around their 10% and 90% points. Its count includes its share of the bonds, so a formally empty shell has one too.", "Energies are from the Fermi level, and states are counted down to −12 eV, or −17 for Np 6d and S 3p. A shell may have gaps between its marks, so its centre is a mean and needn't be a level. Weight in a distant band can pull a mark far out, and the centre too.", "In reality the 5f states of Np are much changed by spin–orbit coupling and by correlation, which are left out, so their figures are only a rough guide.", "Densities of states are of both spins, and are converged to about 5%, except beside narrow peaks and in dips. Those at the Fermi level are averaged over about 0.1 eV, so beside a steep edge they take in its tail.", "The rest of the states lies in shells that aren't named, such as most elements' outer s, or in no orbital, as between the atoms. Most metals' empty p shells aren't projected on, so their neighbours' counts and shares take in part of that weight.", "The d shell of Np is wide enough to take in part of the neighbours' states, so its weight in the filled states and at the Fermi level can be too high.", "The remaining notes are on the crystal's structure and ground state.", "A partly filled 5f shell has several states in r²SCAN, and a calculation can end in one that is up to 0.1 eV per atom above the lowest, with another gap and another ranking of the magnetic orders.", "The ground state's moments on neptunium are the spins alone, without the orbital moments that spin–orbit coupling brings. The real moments on neptunium, and their order, may be quite different, or they may vanish.", "r²SCAN puts the filled 5f levels of neptunium too high and the empty ones too low, which can close a gap, and then makes its magnetic order unreliable.", "r²SCAN can give a metal moments that are too large, or that the real one lacks, and can choose the wrong order."], "caution": "The crystal's structure or ground state is in some doubt; see the notes after the results.", "values": {"filled_shells": {"Np 6d": {"electrons_per_atom": 2.0, "centre_eV": null, "lower_mark_eV": null, "upper_mark_eV": -1.8}, "Np 5f": {"electrons_per_atom": 4.2, "centre_eV": -0.85, "lower_mark_eV": -2.2, "upper_mark_eV": -0.4}, "S 3p": {"electrons_per_atom": 4.5, "centre_eV": -3.58, "lower_mark_eV": -5.1, "upper_mark_eV": -2.2}}, "states_at_the_fermi_level_per_eV_per_atom": 0.037, "mean_states_per_eV_per_atom_in_ranges_from_the_fermi_level": {"−1.5 to 0 eV": 1.07, "−0.3 to 0 eV": 0.18, "0 to 0.3 eV": 0.05, "0 to 1.5 eV": 0.7}, "shares_at_the_fermi_level_percent": {"Np 5f": 65, "Np 6d": 17, "S 3p": 16, "the rest": 2}, "states_at_the_fermi_level_per_eV_per_atom_of_its_element": {"Np 6d": 0.015, "Np 5f": 0.061, "S 3p": 0.01}}, "structure": {"cell": {"a": 10.955, "b": 3.982, "c": 10.58}, "sites": [["Np", "4c", 0.0077, 0.25, 0.1863], ["Np", "4c", 0.192, 0.25, 0.5084], ["S", "4c", 0.1228, 0.25, 0.9467], ["S", "4c", 0.2713, 0.25, 0.2021], ["S", "4c", 0.4516, 0.25, 0.8715]], "relaxed_in": "r²SCAN", "starting_structure": "a calculated one from the Materials Project"}, "ground_state": {"method": "r²SCAN", "program": "our DFT code", "energy_above_hull_meV_per_atom": 0, "magnetic_order": "ferromagnetic"}, "notes_on_the_results": {"notes": ["Part of Np 6d lies far down, among the s bands, which pull its lower mark down to −13.1 eV, and can pull its centre too, which comes out at −5.03 eV, so neither is given as a value.", "Within 1.5 eV of the Fermi level the density of states, per eV and atom and averaged over about 0.1 eV, is highest (3.00) at −0.90 eV. It stays above half of that from −1.03 to −0.58 eV. Unaveraged, it is under 0.002, as in a gap or a very light band, from about −1.57 to −1.08 eV.", "The remaining notes are on the crystal's structure and ground state.", "Learned potentials relaxed some other structures of this formula and put them higher, and DFT didn't calculate them, so one may still be lower.", "The ground state's bands, in r²SCAN, touch or overlap only slightly, and that functional can close a real gap.", "Spin–orbit coupling takes the ground state's density of states at the Fermi level from 0.04 to 0.19 per eV per atom."]}, "run_times": {"this_property": ["Our DFT code, r²SCAN single point with density of states (20 atoms, 144 k-points, 714-point k-mesh for the density of states, spin-polarised): 21 min on 16 vCPUs (AMD EPYC)."]}}